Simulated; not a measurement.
{"formula": "KCu4S3", "space_group": "P4/mmm", "property": "electric field gradients and quadrupole couplings", "method": {"name": "r²SCAN", "program": "dft", "known_error": "In our tests on 74 crystals, 83 quadrupole couplings of various elements lay typically 10% from the measured ones, and within 25% four times in five, though small ones can be far off."}, "notes": ["The gradients are for atoms at rest. Vzz is the tensor's principal value of largest size. A coupling is the size of eQVzz/h, for the isotope's tabulated quadrupole moment Q (Stone, IAEA, INDC(NDS)-0833, 2021). A site's number counts its element's sites in the structure's order."], "caution": "Some of these results are doubtful; see the notes after them.", "structure": {"cell": {"a": 3.849, "c": 9.335}, "sites": [["K", "1a", 0, 0, 0], ["Cu", "4i", 0, 0.5, 0.3402], ["S", "1b", 0, 0, 0.5], ["S", "2h", 0.5, 0.5, 0.2062]], "relaxed_in": "r²SCAN", "starting_structure": "a calculated one from the Materials Project"}, "values": {"sites": {"K": {"Vzz_1e21_V_per_m2": -0.6, "asymmetry": 0.0, "isotope": "39K", "quadrupole_coupling_size_MHz": 0.88, "highest_NQR_line_MHz": 0.44}, "Cu": {"Vzz_1e21_V_per_m2": -3.95, "asymmetry": 0.16, "Vzz_axis": "at right angles to c", "isotope": "63Cu", "quadrupole_coupling_size_MHz": 21.0, "highest_NQR_line_MHz": 10.6}, "S1": {"Vzz_1e21_V_per_m2": -1.29, "asymmetry": 0.0, "isotope": "33S", "quadrupole_coupling_size_MHz": 2.17, "highest_NQR_line_MHz": 1.08}, "S2": {"Vzz_1e21_V_per_m2": -1.3, "asymmetry": 0.0, "isotope": "33S", "quadrupole_coupling_size_MHz": 2.19, "highest_NQR_line_MHz": 1.09}}}, "ground_state": {"method": "r²SCAN", "program": "dft", "energy_above_hull_meV_per_atom": 3, "magnetic_order": "none"}, "notes_on_the_results": {"notes": ["By Löwdin's projections, Cu's d orbitals hold 9.77 electrons, and dxy + dx²−y² − (dxz + dyz)/2 − dz² is 0.00, with z along the axis of Vzz. These counts move charge from anions to cations, so they compare only between sites with like neighbours, and to about 0.03 electron. A positive imbalance makes Vzz more positive, but uneven p orbitals, which aren't counted, often outweigh it.", "At K, S1 and S2, a coarser mesh of k-points may change the gradient by up to a quarter, or by 0.04 × 10²¹ V/m² where it is small."]}, "run_times": {"this_property": ["r²SCAN single point with electric field gradients (8 atoms, 2,700 k-points): 10 s on 16 vCPUs (AMD EPYC).", "r²SCAN single point with electric field gradients (8 atoms, 1,352 k-points): 16 s on 4 vCPUs (AMD EPYC).", "r²SCAN single point (8 atoms, 648 k-points): 13 s on 4 vCPUs (AMD EPYC).", "Together these used 4.6 vCPU-minutes."]}}